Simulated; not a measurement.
{"formula": "SeO2", "space_group": "P4_2/mbc", "property": "Seebeck coefficient against doping and temperature", "of": {"carriers": "electrons"}, "method": {"name": "Boltzmann equation at a constant relaxation time, on r²SCAN's bands with spin–orbit coupling and without rVV10", "program": "The DFT code and BoltzTraP2 26.3.1", "known_error": "In our only tests with gaps over 1 eV in r²SCAN, on three oxides and TiCoSb, whose gaps reach 2.2 eV, it fell short of all 14 measured coefficients, typically by a third. Our checks add no k-points between the lines that a note describes, so a value can occasionally be off by several times what they show, above all where many bands cross near an edge, as in a supercell."}, "notes": ["Each mass is that of one parabolic band with as many electrons and the same conductivity or Seebeck coefficient.", "The values without an axis are for grains of all orientations side by side.", "While one sign of carrier conducts, the coefficient depends on how the relaxation time changes with energy, and not on its length. The second set of values has scattering in proportion to the density of states, which in doped crystals missed measurements by more, nearly always falling short, and sometimes had the wrong sign.", "Doping only moves the Fermi level in the static crystal's bands, which is crude at 10²¹ per cm³. Phonon drag and polarons are left out, and whether the crystal can be so doped or so heated isn't calculated.", "The remaining notes are on the crystal's structure and ground state.", "The gap in r²SCAN+rVV10 is typically 20 to 30% too narrow, by our tests."], "caution": "Some of these results are doubtful; see the notes after them.", "structure": {"cell": {"a": 8.283, "c": 5.065}, "sites": [["Se", "8h", 0.1352, 0.207, 0], ["O", "8g", 0.3622, 0.8622, 0.25], ["O", "8h", 0.0586, 0.8278, 0]], "relaxed_in": "r²SCAN+rVV10", "starting_structure": "a measured one from the Crystallography Open Database"}, "values": {"net_doping_per_cm3": [1e+18, 1e+19, 1e+20, 1e+21], "seebeck_coefficient_microvolt_per_K": {"300 K": [-568, -372, -191, -57], "600 K": [-683, -485, -292, -126], "900 K": [-756, -558, -362, -182]}, "seebeck_coefficient_with_scattering_by_density_of_states_microvolt_per_K": {"300 K": [-486, -290, -109, 1], "600 K": [-598, -400, -206, -42], "900 K": [-671, -472, -276, -98]}, "seebeck_coefficient_by_axis_microvolt_per_K": {"a": {"300 K": [-570, -374, -193, -63], "600 K": [-687, -489, -295, -129], "900 K": [-756, -557, -361, -179]}, "c": {"300 K": [-567, -371, -190, -54], "600 K": [-681, -483, -289, -123], "900 K": [-757, -559, -363, -185]}}, "conductivity_over_relaxation_time_1e18_per_ohm_m_s": {"300 K": [0.033, 0.33, 3.0, 17], "600 K": [0.019, 0.19, 1.8, 13], "900 K": [0.012, 0.12, 1.2, 9.8]}, "conductivity_over_relaxation_time_by_axis_1e18_per_ohm_m_s": {"a": {"300 K": [0.018, 0.18, 1.6, 9.8], "600 K": [0.011, 0.11, 1.0, 7.3], "900 K": [0.007, 0.07, 0.68, 5.6]}, "c": {"300 K": [0.063, 0.63, 5.7, 32], "600 K": [0.037, 0.36, 3.5, 24], "900 K": [0.023, 0.23, 2.3, 18]}}, "fermi_level_above_the_conduction_band_bottom_eV": {"300 K": [-0.1, -0.04, 0.03, 0.14], "600 K": [-0.29, -0.17, -0.05, 0.1], "900 K": [-0.51, -0.33, -0.15, 0.05]}, "conductivity_mass_in_electron_masses": {"300 K": [0.85, 0.86, 0.94, 1.6], "600 K": [1.5, 1.5, 1.5, 2.2], "900 K": [2.3, 2.3, 2.3, 2.9]}, "seebeck_mass_in_electron_masses": {"300 K": [1.8, 1.8, 1.9, 1.9], "600 K": [2.2, 2.2, 2.2, 2.4], "900 K": [2.6, 2.6, 2.6, 2.7]}, "highest_power_factor_over_relaxation_time_1e10_W_per_m_K2_s": {"300 K": 12, "600 K": 22, "900 K": 33}, "doping_at_that_power_factor_per_cm3": {"300 K": 2e+20, "600 K": 5e+20, "900 K": 1e+21}, "seebeck_coefficient_at_that_power_factor_microvolt_per_K": {"300 K": -150, "600 K": -172, "900 K": -182}, "gap_of_these_bands_eV": 4.04}, "ground_state": {"method": "r²SCAN+rVV10", "program": "dft", "energy_above_hull_meV_per_atom": 0, "magnetic_order": "none"}, "notes_on_the_results": {"notes": ["The bands have a gap of 4.04 eV, against a gap of 4.05 eV without spin–orbit coupling.", "Within 0.3 eV of their bottom, the conduction bands have minima at M (one valley, shared by 2 bands), at Γ (one valley, 0.05 eV higher), at a point near k = (0.17, 0.17, 0) (4 valleys, 0.19 eV higher), at a point near k = (0.5, 0, 0.29) (4 valleys, 0.21 eV higher) and further off at other points. Here k is in the reciprocal axes of the conventional cell. Valleys with a barrier of under 15 meV between them count as one. Where two bands cross, the interpolation can make the crossing look like a valley.", "The sums count the calculated bands' states within 1.2 eV of the band edges, with BoltzTraP2's limit on the Fermi function's argument (fd._FD_XMAX) set to 60. For the second set, our script finds the mean squared velocity at each energy in bins of 0.005 meV, on up to eight randomly shifted k-meshes.", "BoltzTraP2 interpolated the bands from 261 k-points that symmetry leaves distinct, and misses further points near the edges by about 2 meV. The crystal's lattice planes lie up to 8.3 Å apart, so each k-point near a band edge was put on a line of 16 across the zone, at right angles to those planes. As a check, the sums were repeated with lines of half as many, with other random shifts. That changes the given tables of Seebeck coefficients and conductivities by 4% or less, with a coefficient's size taken as at least 86 μV/K and at most 500.", "The highest power factor is sought among the dopings of 10¹⁷ to 10²¹ per cm³ that give the coefficient the carriers' own sign, and leave the Fermi level within 0.5 eV of the gap. At 900 K it is still rising at one of those limits."]}, "run_times": {"this_property": ["r²SCAN single point, 2 runs (24 atoms): 8 s (24 k-points) and 16 s (128 k-points) on 4 vCPUs.", "r²SCAN single point with band energies (24 atoms, 24 k-points, bands at 38 k-points): 5 s on 16 vCPUs (AMD EPYC).", "r²SCAN single point with band energies (24 atoms, 24 k-points, bands at 10 k-points): 12 s on 4 vCPUs (AMD EPYC).", "r²SCAN+SOC single point with band energies, 5 runs (24 atoms, 24 k-points): from 23 s (bands at 24 k-points) to 2.4 min (bands at 92 k-points) on 16 vCPUs, summing to 6.2 min.", "BoltzTraP2, band interpolation and Boltzmann transport, 2 runs (24 atoms, 25 bands): 20 s (137 irreducible k-points) and 22 s (261 irreducible k-points) on 4 vCPUs (AMD EPYC).", "BoltzTraP2, band interpolation and search for valleys (24 atoms, 25 bands, 83 irreducible k-points): 3 s on 4 vCPUs (AMD EPYC).", "Together these used 1.8 vCPU-hours."]}}